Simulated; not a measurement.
{"formula": "Rb2LiRuF6", "space_group": "Fm-3m", "property": "refractive index and optical absorption", "method": {"name": "r²SCAN by independent particles, moved to HSE06's gap, without excitons, local fields, phonons or spin–orbit coupling", "program": "dft", "known_error": "We have no test on magnets, and in our tests on 54 other crystals with direct gaps over 1.2 eV, it missed the refractive index measured below the gap by 3% on average."}, "notes": ["The onsets share the error of HSE06's gap. In our one test on a magnet of a 4d or 5d metal HSE06's gap was about 2 eV wider than the measured one, and in 44 magnetic insulators of 3d metals it missed by 0.7 eV on average.", "The remaining notes are on the crystal's structure and ground state.", "r²SCAN can choose the wrong magnetic order, or give one to a crystal that really has none."], "caution": "Some of these results are doubtful; see the notes after them.", "structure": {"cell": {"a": 8.242}, "sites": [["Rb", "8c", 0.25, 0.25, 0.25], ["Li", "4a", 0, 0, 0], ["Ru", "4b", 0.5, 0.5, 0.5], ["F", "24e", 0.2556, 0, 0]], "relaxed_in": "r²SCAN", "starting_structure": "a calculated one from the Materials Project"}, "values": {"refractive_index_at_long_wavelengths": 1.57, "electronic_permittivity": 2.45, "refractive_index_at_589_nm": 1.58, "abbe_number": null, "onset_of_direct_absorption_at_1_per_μm_eV": 4.07, "onset_above_band_gap_eV": 1.41, "onset_of_direct_absorption_at_10_per_μm_eV": 7.09, "direct_absorption_at_589_nm_per_μm": 0, "efficiency_of_an_ideal_solar_cell_0.5_μm_thick_by_direct_absorption_percent": 0.3}, "ground_state": {"method": "r²SCAN", "program": "dft", "energy_above_hull_meV_per_atom": 13, "magnetic_order": "antiferromagnetic", "kind_of_order_is_decided_in_this_method": false}, "notes_on_the_results": {"notes": ["Every transition is moved up by 1.85 eV, which makes the least direct gap 2.67 eV, as in HSE06. That is also its band gap, to within 0.02 eV.", "The transition across r²SCAN's least direct gap is forbidden or nearly so: its Kane energy 2|p|²/m is under 0.01 eV. No transition at that point up to 3.0 eV higher has a mean Kane energy of 1 eV.", "Direct absorption that is under 1 per μm, but can still matter in a thick piece, begins at the least direct gap of 2.67 eV.", "Some polarisation reaches 1 per μm at 4.06 eV, and each has done so by 4.53 eV. But they don't all reach it at once until 8.22 eV.", "Up to 10 eV, the mean ε₂, smoothed by 0.1 eV, has peaks of 0.11 at 4.1 eV and 1.6 at 7.2 eV.", "The mean index rises by 0.0093 from 656 to 486 nm, for an Abbe number of 62.0, which doesn't count, since the crystal absorbs at or near those wavelengths.", "Sunlight (AM1.5G) offers 4.4 mA/cm² above the band gap of 2.66 eV, of which a film 500 nm thick on a mirror, with no reflection at its front, absorbs 0.1. With only the radiative loss of a perfect absorber with that gap, a film's efficiency would be 0.3%. That is as uncertain as the absorption near the edge.", "The shift exceeds the gap that it corrects, so the strength of the absorption near the edge is uncertain. Where that absorption is strong, the index is uncertain too, even at long wavelengths. In a magnet one shift for all transitions is crude, and those within an ion's own shell, which colour many such crystals, are missing. Its magnetic order, with its orbitals, has less symmetry than the given structure, and so adds to any difference between polarisations. Domains, or warmth, would average that part out.", "The order of its spins splits polarisations that the given structure makes alike, so the spread of the onsets is unsure, and the birefringence may owe something to that order.", "The remaining notes are on the crystal's structure and ground state.", "The magnetic order is undecided, since the lowest states are too close to rank with confidence.", "A distortion to a lower symmetry strains the crystal by up to 0.7% and shifts atoms by up to 0.03 Å, which is averaged out in the structure that is given.", "Without a U, the gap in r²SCAN of a compound with moments on an open d shell can be several times too narrow.", "The ground state leaves out spin–orbit coupling, which is strong on Ru, and can change or remove the moments, and with them the order and any gap."]}, "run_times": {"this_property": ["HSE06 single point with band energies (20 atoms, 32 k-points, bands at 2 k-points, spin-polarised): 57 s on 16 vCPUs (Intel Xeon).", "r²SCAN single point with independent-particle optics (20 atoms, 150 k-points, 75-point k-mesh for the optics, 150 bands, k·p interpolation between the k-points, spin-polarised): 54 s on 16 vCPUs (Intel Xeon).", "r²SCAN single point with independent-particle optics (20 atoms, 150 k-points, 1 k-point for the optics, 36 empty bands, spin-polarised): 40 s on 16 vCPUs (Intel Xeon).", "Together these used 40 vCPU-minutes."]}}